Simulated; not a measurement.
{"formula": "Bi2SnS4", "space_group": "Pnma", "property": "Bader charges", "method": {"name": "r²SCAN+rVV10, with Bader's analysis of the density", "program": "our DFT code", "known_error": "In our tests on over 100 crystals, our DFT code's and VASP's mean charges of an element differed by 0.01 e in the median, and by about 0.3 e at most, in perchlorates, where our DFT code's match a calculation with all the electrons."}, "notes": ["Sites are numbered by element in the order of the structure's list, and are given only where an element's atoms differ by 0.05 e or more.", "A Bader charge is not an oxidation state: in a salt it's usually smaller, and in an alloy it also counts how the atoms share the space.", "Our own script averages the atoms' charges, and gives any maximum of the density on a bond between two like atoms of a non-metal or metalloid to those atoms.", "The values leave out spin–orbit coupling.", "The remaining notes are on the crystal's structure and ground state.", "The ground state's band edges weren't searched for again with spin–orbit coupling, so its gap with that may be too wide. The ground state's two gaps alone don't show whether spin–orbit coupling has inverted the bands.", "Without spin–orbit coupling, the gap in r²SCAN+rVV10 of a compound of Pb, Bi or Po can be far wider than the real one, as it is in PbTe and Bi₂Te₃.", "With spin–orbit coupling a gap in r²SCAN+rVV10 is usually too narrow, unless the bands are inverted, so it needn't be nearer the real one than the gap without."], "caution": "The crystal's structure or ground state is in some doubt; see the notes after the results.", "structure": {"cell": {"a": 11.884, "b": 4.042, "c": 14.425}, "sites": [["Bi", "4c", 0.0694, 0.25, 0.1069], ["Bi", "4c", 0.0949, 0.25, 0.5977], ["Sn", "4c", 0.2345, 0.25, 0.8428], ["S", "4c", 0.0221, 0.25, 0.7872], ["S", "4c", 0.0548, 0.25, 0.4069], ["S", "4c", 0.2614, 0.25, 0.2058], ["S", "4c", 0.3441, 0.25, 0.4839]], "relaxed_in": "r²SCAN+rVV10", "starting_structure": "a guess, made by putting other elements into another crystal's structure, and relaxing or resizing it with learned potentials"}, "values": {"mean_charges_e": {"Bi": 1.35, "Sn": 1.11, "S": -0.95}, "charges_of_unlike_sites_e": {"S1": -0.93, "S2": -0.89, "S3": -0.98, "S4": -1.02}, "mean_basin_volumes_Å3": {"Bi": 22.3, "Sn": 22.7, "S": 26.5}}, "ground_state": {"method": "r²SCAN+rVV10", "program": "our DFT code", "energy_above_hull_meV_per_atom": 21, "magnetic_order": "none"}, "notes_on_the_results": {"notes": ["The remaining notes are on the crystal's structure and ground state.", "Learned potentials relaxed some other structures of this formula and put them higher, and DFT didn't calculate them, so one may still be lower."]}, "run_times": {"this_property": ["Our DFT code, r²SCAN+rVV10 single point with Bader charges (28 atoms, 56 k-points): 29 s on 16 vCPUs (AMD EPYC)."]}}